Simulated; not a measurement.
{"formula": "CoCrO4", "space_group": "Pnma", "property": "band gap", "method": {"name": "HSE06, without phonons or spin–orbit coupling", "program": "dft", "known_error": "In our tests on 44 magnetic insulators of 3d metals, HSE06 missed the measured gap, mostly an edge of absorption, by 0.7 eV on average, and was usually too wide."}, "notes": ["Coordinates of k are in the reciprocal axes of the conventional cell.", "The remaining notes are on the crystal's structure and ground state.", "r²SCAN+U can choose the wrong magnetic order, or give one to a crystal that really has none."], "values": {"band_gap_eV": 2.41, "gap_type": "indirect", "valence_top_at": "zone-boundary point k = (0.5, 0, 0)", "conduction_bottom_at": "zone-boundary point k = (0.5, 0, 0.5)", "least_direct_gap_eV": 2.52, "least_direct_gap_at": "zone-boundary point k = (0.5, 0, 0)", "sizes_of_the_largest_moments_within_atomic_spheres_μB": {"Co": 2.56}}, "structure": {"cell": {"a": 10.203, "b": 5.98, "c": 4.904}, "sites": [["Co", "4c", 0.2227, 0.25, 0.0653], ["Cr", "4c", 0.4088, 0.25, 0.6271], ["O", "4c", 0.0668, 0.25, 0.8202], ["O", "4c", 0.384, 0.25, 0.3023], ["O", "8d", 0.1651, 0.5297, 0.2697]], "relaxed_in": "r²SCAN+U (U = 2.3 eV on Co and 1 eV on Cr)", "starting_structure": "a calculated one from the Materials Project"}, "ground_state": {"method": "r²SCAN+U", "program": "dft", "energy_above_hull_meV_per_atom": 63, "band_gap_eV": 1.57, "magnetic_order": "antiferromagnetic"}, "notes_on_the_results": {"notes": ["The remaining notes are on the crystal's structure and ground state.", "The crystal lies 63 meV per atom above another structure of this formula, a measured one (COD 1008104) in space group Cmcm."]}, "run_times": {"this_property": ["HSE06 single point with band energies (24 atoms, 30 k-points, bands at 6 k-points, spin-polarised): 98 s on 16 vCPUs (AMD EPYC)."]}}